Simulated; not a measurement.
{"formula": "Ba6AuP2N", "space_group": "P2_1/c", "property": "relaxed structure and formation energy", "method": {"name": "r²SCAN+rVV10", "program": "dft"}, "notes": ["A learned potential took the relaxation's first steps, and DFT finished it. No distortion of lower symmetry was looked for, except any that an order of spins or orbitals brings, so the crystal may be unstable against one.", "The values with spin–orbit coupling rest on a further run, with no atom moved. All the others leave it out.", "The hull is built from a list of measured and predicted phases of these elements, in the same method. Most of those were relaxed by a learned potential and then loosely by DFT, which in a few left the potential's cell as it was.", "In our tests the cohesive energies of 22 transition metals missed by 0.4 eV per atom on average, and a compound carries its elements' errors in proportion.", "A label such as Ba1 counts that element's sites, in the structure's order.", "The formation energy is relative to bcc Ba, fcc Au, black P (measured enthalpies usually start from red P or else from white P, which lies higher) and N₂ molecules.", "Our list of phases has no other structure of this formula, so none was compared."], "caution": "Some of these results are doubtful; see the notes after them.", "values": {"formation_energy_eV_per_atom": -0.896, "energy_above_hull_meV_per_atom": 79, "cohesive_energy_eV_per_atom": 3.8, "band_gap_eV": 0.0, "states_at_fermi_level_per_eV_per_atom": 0.18, "unenhanced_sommerfeld_coefficient_mJ_per_K2_per_mol_of_atoms": 0.43, "density_g_per_cm3": 5.36, "volume_Å3_per_atom": 33.96, "magnetic_order": "none", "formation_energy_with_spin_orbit_eV_per_atom": -0.894, "band_gap_with_spin_orbit_eV": 0.0, "states_at_fermi_level_with_spin_orbit_per_eV_per_atom": 0.15, "dimensions_of_bonding": 3, "is_polar": false, "nearest_neighbours_Å": {"Ba–N": 2.66, "Ba–P": 3.2, "Ba–Au": 3.21}, "neighbours": {"Ba1": "1 N at 2.79 Å, 3 P (1 at 3.20, 1 at 3.36 and 1 at 3.68 Å) and 1 Au at 3.21 Å [BaNP₃, with angles of 91 to 152°]", "Ba2": "1 N at 2.85 Å, 1 Au at 3.23 Å and 2 P at 3.30 and 3.34 Å [BaNP₂, with angles of 92, 102 and 140°]", "Ba3": "1 N at 2.66 Å, 2 P at 3.23 and 3.30 Å and 1 Au at 3.31 Å [BaNP₂, with angles of 96, 107 and 143°]", "Au": "6 Ba (2 at 3.21, 2 at 3.23 and 2 at 3.31 Å) [octahedron, angles 81 to 99°]", "P": "7 Ba at 3.20 to 3.68 Å", "N": "6 Ba (2 at 2.66, 2 at 2.79 and 2 at 2.85 Å) [NBa₆ octahedron, angles 86 to 94°]"}, "shortest_distances_of_other_pairs_Å": {"Ba–Ba": 3.77}, "lowest_mixture_of_other_formulas": [{"formula": "Ba8AuP5", "space_group": "I-4", "share_of_atoms": 0.56, "formation_energy_eV_per_atom": -1.233, "structure_is_from": "Alexandria"}, {"formula": "Ba2N", "space_group": "R-3m", "share_of_atoms": 0.3, "formation_energy_eV_per_atom": -0.637, "structure_is_from": "the Materials Project"}, {"formula": "Ba3Au2", "space_group": "R-3", "share_of_atoms": 0.1, "formation_energy_eV_per_atom": -0.629, "structure_is_from": "the Materials Project"}, {"formula": "BaAu", "space_group": "Pnma", "share_of_atoms": 0.04, "formation_energy_eV_per_atom": -0.756, "structure_is_from": "the Materials Project"}], "energy_above_that_mixture_meV_per_atom": 79}, "structure": {"cell": {"a": 7.584, "b": 8.354, "c": 12.709, "beta": 122.48}, "sites": [["Ba", "4e", 0.139, 0.1684, 0.4371], ["Ba", "4e", 0.2704, 0.7078, 0.4206], ["Ba", "4e", 0.4305, 0.0654, 0.2757], ["Au", "2a", 0, 0, 0], ["P", "4e", 0.1876, 0.1006, 0.7378], ["N", "2d", 0.5, 0, 0.5]], "relaxed_in": "r²SCAN+rVV10", "before_relaxation": {"source": "a calculated one from the Alexandria database", "space_group": "P2_1/c", "cell": {"a": 7.668, "b": 8.416, "c": 13.122, "beta": 122.33}, "sites": [["Ba", "4e", 0.1373, 0.1673, 0.433], ["Ba", "4e", 0.2673, 0.7069, 0.4192], ["Ba", "4e", 0.4314, 0.0618, 0.2748], ["Au", "2a", 0, 0, 0], ["P", "4e", 0.1858, 0.1024, 0.7375], ["N", "2d", 0.5, 0, 0.5]]}}, "notes_on_the_results": {"notes": ["The states at the Fermi level are averaged over about 0.1 eV. Its bands overlap so little that this average may be what gives it most of them, so they and the Sommerfeld coefficient are only rough.", "Through its 3 P and 1 N, Ba1 shares edges with 5 Ba, and corners with 13 Ba (Ba–N/P–Ba 76 to 180°). Through their 2 P and 1 N, Ba2 and Ba3 each share edges with 2 Ba, and corners with 13 Ba (Ba–N/P–Ba 76 to 180°). That count leaves out Au.", "No moments survive from a start with parallel spins.", "It has no gap, as the valence and conduction bands overlap, by at least 0.08 eV.", "With spin–orbit coupling any gap is at most 0.01 eV.", "Its bands, in r²SCAN+rVV10, touch or overlap only slightly, and that functional can close a real gap."], "on_the_method": {"known_error": "On compounds with a large volume per atom in our tests, it missed measured formation enthalpies by 0.06 eV per atom and volumes by 1.7% on average. Its competing phases and elements may have used any of our builds. Put on one zero, their energies agreed within 0.13 meV per atom in nine of ten, but about one magnetic run in fifty ended in another state."}}, "run_times": {"relaxation_and_ground_state": ["The learned potential PET-MAD, first guess at the structure, which DFT may not use (20 atoms): 14 s on 4 vCPUs (AMD EPYC).", "r²SCAN+rVV10 single point, 4 runs (20 atoms): from 11 s (60 k-points, light settings) to 26 s (140 k-points) on 16 vCPUs, summing to 64 s.", "r²SCAN+rVV10 relaxation (20 atoms, 60 k-points, 7 steps): 31 s on 16 vCPUs (AMD EPYC).", "r²SCAN+rVV10 single point with band energies, 3 runs (20 atoms, 72 k-points): from 13 s (bands at 30 k-points) to 27 s (bands at 134 k-points) on 16 vCPUs (AMD EPYC), summing to 57 s.", "r²SCAN+rVV10 single point with density of states (20 atoms, 36 k-points, 288-point k-mesh for the density of states): 50 s on 16 vCPUs (AMD EPYC).", "r²SCAN+rVV10+SOC single point with density of states (20 atoms, 36 k-points, 288-point k-mesh for the density of states): 9.7 min on 16 vCPUs (AMD EPYC).", "r²SCAN+rVV10+SOC single point with band energies (20 atoms, 36 k-points, bands at 15 k-points): 37 s on 16 vCPUs (AMD EPYC).", "Together these used 3.7 vCPU-hours."]}}